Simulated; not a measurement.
{"property": "formation energy and charge levels of a defect in a 2D semiconductor or insulator", "host": "monolayer SnS (puckered)", "formula": "SnS", "defect": "C on a site of S", "symbol": "C_S", "series": ["Atoms on a site of S, in monolayer SnS, with what is put in changing", "Monolayers with C on the site of an anion, with the host changing"], "method": "Plane-wave PAW DFT in our DFT code, on a free-standing monolayer that repeats only in its plane, with no symmetry and no vibrations. r²SCAN+rVV10 made 99 rough relaxations in a cell of 48 sites at one k-point, from different sites, remade bonds, random moves and net spins, and from the lowest neutral shapes among 120 relaxations in the learned potential PET-MAD and in another. r²SCAN+rVV10 relaxed the lowest few at each charge in the main cell of 100 sites at Γ, and HSE06, which has no dispersion here, relaxed the lowest few of those, and each charge's shape at the next. r²SCAN+rVV10 also tried HSE06's lowest. rev-vdW-DF2 relaxed only r²SCAN+rVV10's lowest, or failing that HSE06's. Each of these three functionals has its own lattice, which is held. Forces were brought under 0.025 eV/Å. The charges from −2 to +2 were tried. The screened hybrid is a single point on HSE06's structure. It is r²SCAN with a share of exact exchange that follows the sheet's calculated screening, from 10% at short range to 100% at long range. Spin–orbit coupling is only in the values that name it, which are single points with any moment along the normal. Each listed charge's lowest state in the main cell was tested by our DFT code's search for lower electronic states. A charged cell is corrected to a lone defect by our own form of the dielectric-slab correction (after Komsa and others, Phys. Rev. X 4, 031044), with r²SCAN+rVV10's static polarisabilities and the far atoms' potentials.", "lab_check_and_known_error": "This kind missed its lab check for levels, sites and ionisation energies, and passed it for the type of doping. The levels were measured by tunnelling in Mo and W dichalcogenides on substrates, while these sheets are free, and are themselves uncertain by 0.1 to 0.35 eV. With spin–orbit shifts added, HSE06's one-electron levels missed 21 measured depths by 0.30 eV on average (14% of the gap, against a mark of 10%), mostly by being shallower, and ordered 87% of clearly different pairs rightly. Its charge transition levels missed 12 by 0.29 eV (15%), the screened hybrid's by 0.27 (14%), and both ordered only 55% rightly. HSE06 had the measured type of doping in 24 of 26 cases, and the site, shape or spin in 10 of 14, some of them measured on thicker crystals, and two hosts' ionisation energies missed by 3% on average. Before doubtful measurements were set aside those were 25 of 29, 10 of 15 and, for three hosts, 6%. No formation energy was checked against a measurement. In r²SCAN+rVV10, and mostly in Mo and W dichalcogenides, a cell about twice as large moved formation energies and levels by 0.02 eV on average (under 1% of the mean energy or gap), though a shallow carrier's can move by 0.2. In that functional VASP repeated 49 formation energies to 0.02 eV on average (0.7% of their mean size), and 99 levels to under 0.01 eV (0.3% of the gap). In 59 cases from across this kind, a search with three times the starts found an HSE06 state that was over 0.1 eV lower (4% of a typical gap) at 10 of 195 charges, by up to 0.85 eV, though at none in a Mo or W dichalcogenide.", "definitions": "A defect counts as named while its guests stay near their sites and no other atom leaves its own by most of a bond. Other defects of the same atoms, such as swaps, weren't searched in full. Charge transition levels are thermodynamic, between the lowest shapes and spins found at each charge, and include the weakly screened energy of charging a sheet in vacuum. Of the band gaps, only the screened hybrid's and G₀W₀'s have that energy too, so a level just beyond another method's edge (a negative depth) can be inside a free sheet's gap. The screened hybrid's depths can be a few tenths of an eV too large, as its gap is mostly wider than G₀W₀'s and lacks spin–orbit coupling. A substrate or a dielectric would narrow the gap, and make donors and acceptors shallower. A carrier spreads over the cell if its mean weight on the outer half of the atoms is over 60% of that on all. A charge that is only such a carrier isn't counted, and a method that doesn't hold a charge has no value for its levels. A defect that is positive at mid-gap acts as a donor, and one that is negative as an acceptor, while a neutral one may still be a deep trap. There two charges are given where a level lies within 0.1 eV, and a neutral defect's spread carrier counts as given up. The screening length is 2π times the in-plane polarisability. One-electron levels are Kohn–Sham eigenvalues above that method's valence band, aligned by the far atoms with no charge correction. They're among the ten bands on either side of the last filled one, less those that spread over the cell. Without spin or spin–orbit coupling each holds two electrons. HSE06's solid reservoirs have r²SCAN+rVV10's cells, which are scaled to its own minimum unless they hold layers, chains or molecules. In a limit that is rich in one of the host's elements, the monolayer sets the other's, and no further compound is considered. A method in which the monolayer is unstable against its elements has no such limits. Heights count from the bent sheet, and nearest atoms are in Å from the defect's middle, with z along the normal. Moments are Hirshfeld's. A small v is a vacancy.", "notes": ["C_S(+2) bends or strains the whole cell, so its energy depends on the cell's size.", "C_S(+2) fits the model of its charge poorly, so its correction is less sure.", "C_S(+1) ended with another shape in rev-vdW-DF2 than it started with.", "C_S(-2) fits the model of its charge poorly, so its correction is less sure.", "The charge +3 wasn't tried, and may be stable too.", "In HSE06 the charge +1 is stable over less than 0.15 eV, which is within the method's error.", "In HSE06 the charge -1 is stable over less than 0.15 eV, which is within the method's error."], "host_values": {"lattice_constants_Å": {"HSE06": [3.965, 4.439], "r²SCAN+rVV10": [3.959, 4.353], "rev-vdW-DF2": [4.053, 4.243]}, "bonds_in_HSE06_Å": {"Sn–S": [2.57, 2.66]}, "band_gap_eV": {"HSE06": 2.23, "screened hybrid": 3.08, "r²SCAN+rVV10": 1.87, "rev-vdW-DF2": 1.51, "r²SCAN+rVV10 with spin–orbit coupling": 1.79, "G₀W₀ from r²SCAN, on HSE06's structure": 3.07}, "valence_band_from_the_vacuum_eV": {"HSE06": -5.21, "screened hybrid": -5.67, "r²SCAN+rVV10": -4.95, "rev-vdW-DF2": -4.79, "r²SCAN+rVV10 with spin–orbit coupling": -4.96}, "static_screening_length_in_r²SCAN+rVV10_Å": 79.6, "carriers_trapped_by_the_perfect_sheet": {"about": "In the same cells and methods, the sheet with no defect was searched for a pair of holes or of electrons that traps itself, from joined atoms and broken bonds, and in HSE06 for a single carrier, from a few distortions. A positive depth means that they are lower trapped than in the band, and a negative one that the state is metastable. No barrier to trapping was calculated, and none of this was checked against a measurement.", "states": [{"carriers": "an electron", "structure_in_HSE06": "Of the host's atoms, these have drawn together: S–Sn from 3.37 to 2.67 Å. Of the host's atoms, these have drawn apart: S–Sn from 2.66 to 3.12 Å, S–Sn from 2.66 to 3.15 Å and S–Sn from 2.66 to 3.26 Å. The sheet bends by 0.3 Å across the cell. The largest moment is 0.31 μB, on Sn.", "transition": "(0/-1)", "below_the_conduction_band_eV": {"HSE06": -0.44, "screened hybrid": -0.01}}, {"carriers": "two electrons", "structure_in_HSE06": "Of the host's atoms, these have drawn together: S–Sn from 3.37 to 2.61 Å, S–Sn from 3.37 to 2.69 Å, S–Sn from 3.37 to 2.75 Å and Sn–Sn from 4.16 to 3.01 Å. Of the host's atoms, these have drawn apart: S–Sn from 2.66 to 3.18 Å, S–Sn from 2.66 to 3.24 Å and S–Sn from 2.66 to 3.52 Å. The sheet bends by 0.4 Å across the cell.", "transition": "(0/-2)", "below_the_conduction_band_eV": {"HSE06": -0.16, "screened hybrid": 0.28, "r²SCAN+rVV10": -0.3}}, {"carriers": "a hole", "structure_in_HSE06": "No bond is made or broken. The sheet bends by 0.2 Å across the cell. The largest moment is 0.32 μB, on Sn.", "transition": "(+1/0)", "above_the_valence_band_eV": {"HSE06": -0.15, "screened hybrid": 0.23}}, {"carriers": "two holes", "structure_in_HSE06": "Of the host's atoms, these have drawn together: S–Sn from 3.37 to 2.60 Å (×2). Of the host's atoms, these have drawn apart: S–Sn from 2.66 to 3.47 Å (×2). The sheet bends by 0.5 Å across the cell.", "transition": "(+2/0)", "above_the_valence_band_eV": {"HSE06": -0.08, "screened hybrid": 0.26, "r²SCAN+rVV10": -0.36}}]}, "formation_energy_eV_per_formula_unit": {"HSE06": -0.82, "r²SCAN+rVV10": -0.77, "rev-vdW-DF2": -0.83}}, "formation_energy_when_neutral_eV": {"from graphite and α-S": {"HSE06": 4.67, "r²SCAN+rVV10": 4.67, "rev-vdW-DF2": 4.54}, "on the two limits": "They are lower bounds, since a guest's own compounds with the host's elements may form first, which can raise them by several eV.", "Sn-rich, with C from graphite": {"HSE06": 3.86, "r²SCAN+rVV10": 3.9, "rev-vdW-DF2": 3.71}, "S-rich, with C from graphite": {"HSE06": 4.67, "r²SCAN+rVV10": 4.67, "rev-vdW-DF2": 4.54}}, "charge_with_the_Fermi_level_at_mid_gap": {"HSE06": "0", "screened hybrid": "0", "r²SCAN+rVV10": "0 or -1", "rev-vdW-DF2": "0"}, "charges_stable_within_the_gap": {"HSE06": [2, 1, 0, -1, -2], "screened hybrid": [2, 1, 0, -1, -2]}, "charge_transition_levels": [{"transition": "(+2/+1)", "from_the_vacuum_eV": {"HSE06": -4.91, "screened hybrid": -5.06, "r²SCAN+rVV10": -5.06, "rev-vdW-DF2": -4.74, "r²SCAN+rVV10 with spin–orbit coupling": -5.07}, "above_the_valence_band_eV": {"HSE06": 0.3, "screened hybrid": 0.62, "r²SCAN+rVV10": -0.1, "rev-vdW-DF2": 0.05, "r²SCAN+rVV10 with spin–orbit coupling": -0.11}, "below_the_conduction_band_eV": {"HSE06": 1.93, "screened hybrid": 2.47, "r²SCAN+rVV10": 1.97, "rev-vdW-DF2": 1.45, "r²SCAN+rVV10 with spin–orbit coupling": 1.89}}, {"transition": "(+1/0)", "from_the_vacuum_eV": {"HSE06": -4.78, "screened hybrid": -4.85, "r²SCAN+rVV10": -4.78, "rev-vdW-DF2": -4.77, "r²SCAN+rVV10 with spin–orbit coupling": -4.8}, "above_the_valence_band_eV": {"HSE06": 0.43, "screened hybrid": 0.82, "r²SCAN+rVV10": 0.17, "rev-vdW-DF2": 0.03, "r²SCAN+rVV10 with spin–orbit coupling": 0.16}, "below_the_conduction_band_eV": {"HSE06": 1.8, "screened hybrid": 2.26, "r²SCAN+rVV10": 1.7, "rev-vdW-DF2": 1.48, "r²SCAN+rVV10 with spin–orbit coupling": 1.62}}, {"transition": "(0/-1)", "from_the_vacuum_eV": {"HSE06": -3.71, "screened hybrid": -3.92, "r²SCAN+rVV10": -3.92, "rev-vdW-DF2": -3.84, "r²SCAN+rVV10 with spin–orbit coupling": -3.92}, "above_the_valence_band_eV": {"HSE06": 1.51, "screened hybrid": 1.76, "r²SCAN+rVV10": 1.03, "rev-vdW-DF2": 0.95, "r²SCAN+rVV10 with spin–orbit coupling": 1.04}, "below_the_conduction_band_eV": {"HSE06": 0.73, "screened hybrid": 1.33, "r²SCAN+rVV10": 0.84, "rev-vdW-DF2": 0.56, "r²SCAN+rVV10 with spin–orbit coupling": 0.75}}, {"transition": "(-1/-2)", "from_the_vacuum_eV": {"HSE06": -3.67, "screened hybrid": -3.72, "r²SCAN+rVV10": -3.63, "rev-vdW-DF2": -3.63, "r²SCAN+rVV10 with spin–orbit coupling": -3.65}, "above_the_valence_band_eV": {"HSE06": 1.54, "screened hybrid": 1.95, "r²SCAN+rVV10": 1.32, "rev-vdW-DF2": 1.17, "r²SCAN+rVV10 with spin–orbit coupling": 1.31}, "below_the_conduction_band_eV": {"HSE06": 0.69, "screened hybrid": 1.13, "r²SCAN+rVV10": 0.55, "rev-vdW-DF2": 0.34, "r²SCAN+rVV10 with spin–orbit coupling": 0.48}}], "agreement_of_the_methods": "HSE06, r²SCAN+rVV10 and rev-vdW-DF2 agree on the sign of the formation energy from the elements, and span 0.13 eV, or 3% of the largest. HSE06, screened hybrid, r²SCAN+rVV10 and rev-vdW-DF2 agree on its charge at mid-gap, though a level lies close to there. From the vacuum, the 4 functionals' (+2/+1) levels span 0.32 eV, or 14% of HSE06's gap. From the vacuum, the 4 functionals' (+1/0) levels span 0.08 eV, or 4% of HSE06's gap. From the vacuum, the 4 functionals' (0/-1) levels span 0.21 eV, or 9% of HSE06's gap. From the vacuum, the 4 functionals' (-1/-2) levels span 0.09 eV, or 4% of HSE06's gap.", "states": [{"charge": 2, "method": "HSE06", "net_spin_μB": 0, "structure": "One S lies 0.35 Å inwards and 0.99 Å sideways from a site of S, with 1 C at 1.83 Å and 2 Sn at 2.61 and 2.73 Å. From it, that site's other neighbours are 1 Sn at 3.89 Å. One C lies 1.57 Å inwards and 1.00 Å sideways from a site of S, with 2 S at 1.83 and 1.87 Å and 2 Sn at 2.26 Å. From it, that site's other neighbours are 1 Sn at 3.58 Å. Those two sites are 3.66 Å apart. Of the host's atoms, these have drawn together: S–Sn from 3.37 to 2.60 Å, S–Sn from 3.37 to 2.63 Å, S–Sn from 3.37 to 2.71 Å and S–Sn from 3.37 to 2.76 Å. Of the host's atoms, these have drawn apart: S–Sn from 2.66 to 3.18 Å, S–Sn from 2.66 to 3.24 Å, S–Sn from 2.66 to 3.25 Å, S–Sn from 2.66 to 3.43 Å and S–Sn from 2.66 to 3.57 Å. The sheet bends by 0.2 Å across the cell.", "Bader_charges_e": ["S -0.58", "C -0.81"], "one_electron_levels_in_the_gap_eV": {"HSE06": ["0.24: filled, 43% on Sn, 38% on S, 19% on C"], "r²SCAN+rVV10 with spin–orbit coupling": ["0.20 (×2): filled"]}, "charge_correction_eV": 1.95, "nearest_atoms": ["S -0.93 0.82 -0.75", "C 0.71 0.02 -0.61", "S 1.96 1.21 -1.35", "Sn 1.93 0.62 1.20", "Sn 0.44 -1.64 -2.12", "Sn -1.84 1.05 1.69", "Sn 0.18 3.23 -1.44", "Sn -3.88 3.29 -1.37", "Sn -3.62 -1.19 -1.38", "S -3.30 3.13 1.14", "Sn -1.65 -3.55 1.47", "S -1.62 -2.88 -1.01", "Sn 2.29 -3.67 1.31", "S 0.36 3.61 1.11", "S -3.77 -0.63 1.15", "S 2.35 -3.29 -1.23", "S 4.11 -0.87 0.85"], "next_states_found": [{"higher_by_eV": {"HSE06": 0.06}, "net_spin_μB": 0, "structure": "One Sn lies 0.58 Å beyond the sheet's outer plane of atoms, with 1 C at 2.25 Å, 1 S at 2.61 Å and 1 Sn at 3.03 Å. One Sn lies 0.98 Å inwards and 0.59 Å sideways from a site of Sn, with 1 C at 2.18 Å and 3 S at 2.44 (×2) and 2.49 Å. One C lies 0.97 Å inwards and 0.77 Å sideways from a site of S, with 1 S at 1.82 Å and 3 Sn at 2.18, 2.25 and 2.28 Å. A site of Sn is empty, and around it S–S is 3.62 Å, against 3.66 Å in the perfect sheet. Of the host's atoms, these have drawn together: S–Sn from 3.37 to 2.80 Å. Of the host's atoms, these have drawn apart: S–Sn from 2.66 to 3.61 Å and S–Sn from 2.66 to 3.79 Å. The sheet bends by 0.5 Å across the cell."}, {"higher_by_eV": {"HSE06": 0.13}, "net_spin_μB": 0, "structure": "One Sn lies 0.76 Å outwards and 0.77 Å sideways from a site of Sn, with 1 C at 2.25 Å and 2 S at 2.63 and 2.68 Å. From it, that site's other neighbours are 1 S at 3.15 Å. One C lies 0.92 Å inwards and 0.87 Å sideways from a site of Sn, with 1 S at 1.66 Å and 2 Sn at 2.25 and 2.28 Å. A site of S is empty, and around it Sn–Sn is 3.86 Å, against 3.96 Å in the perfect sheet. Those two sites are 2.57 Å apart. Of the host's atoms, these have drawn together: S–Sn from 3.37 to 2.71 Å. Of the host's atoms, these have drawn apart: S–Sn from 2.66 to 3.12 Å (×2)."}]}, {"charge": 1, "method": "HSE06", "net_spin_μB": 1, "structure": "One Sn lies 0.79 Å beyond the sheet's outer plane of atoms, with 1 C at 2.25 Å, 1 S at 2.60 Å and 1 Sn at 2.99 Å. One C lies 0.69 Å inwards and 0.80 Å sideways from a site of S, with 1 S at 1.77 Å and 3 Sn at 2.25 and 2.31 (×2) Å. A site of Sn is empty, and around it S–S is 3.52 Å, against 3.66 Å in the perfect sheet. Those two sites are 2.67 Å apart. Of the host's atoms, these have drawn apart: S–Sn from 2.66 to 3.59 Å. The sheet bends by 0.3 Å across the cell.", "largest_moments_μB": ["Sn 0.25", "C 0.25", "S 0.15", "S 0.06", "Sn 0.05"], "Bader_charges_e": ["Sn +0.84", "C -1.08"], "one_electron_levels_in_the_gap_eV": {"HSE06": ["0.21: up, filled, 49% on S, 37% on Sn, 14% on C", "1.20: down, empty, 43% on Sn, 36% on S, 21% on C"], "r²SCAN+rVV10 with spin–orbit coupling": ["0.16: filled", "0.74: empty"]}, "charge_correction_eV": 0.49, "nearest_atoms": ["Sn 0.24 -0.75 2.01", "C -0.86 -0.18 0.13", "S 0.16 0.98 -0.73", "Sn -2.82 0.84 0.83", "Sn -1.38 -1.24 -1.86", "S 2.62 -0.88 0.97", "Sn 0.50 -3.52 0.92", "Sn -3.34 -3.46 1.26", "S 2.54 3.64 1.27", "S -1.42 3.59 0.88", "S -3.33 1.57 -1.53", "S 0.60 -2.98 -1.52", "S -5.06 -0.72 0.83", "Sn -1.22 3.07 -1.66", "S -3.30 -3.06 -1.25", "Sn 4.53 0.97 1.46", "Sn 2.59 -1.18 -1.58"], "next_states_found": [{"higher_by_eV": {"HSE06": 0.12}, "net_spin_μB": 1, "structure": "One Sn lies 0.55 Å inwards and 1.38 Å sideways from a site of Sn, with 1 C at 2.35 Å and 2 S at 2.51 and 2.61 Å. From it, that site's other neighbours are 1 S at 4.22 Å. One C lies 1.24 Å inwards and 1.13 Å sideways from a site of S, with 1 S at 1.77 Å and 3 Sn at 2.27, 2.29 and 2.35 Å. From it, that site's other neighbours are 1 Sn at 4.39 Å. Those two sites are 3.37 Å apart. Of the host's atoms, these have drawn together: S–Sn from 3.37 to 2.61 Å, S–Sn from 3.37 to 2.67 Å and S–Sn from 3.37 to 2.73 Å. Of the host's atoms, these have drawn apart: S–Sn from 2.66 to 3.19 Å, S–Sn from 2.66 to 3.21 Å, S–Sn from 2.66 to 3.37 Å and S–Sn from 2.66 to 3.47 Å."}, {"higher_by_eV": {"HSE06": 0.8}, "net_spin_μB": 1, "structure": "One S lies 0.23 Å inwards and 1.10 Å sideways from a site of S, with 1 C at 1.82 Å and 1 Sn at 2.56 Å. From it, that site's other neighbours are 2 Sn at 3.20 and 3.94 Å. One C lies 1.68 Å inwards and 0.67 Å sideways from a site of S, with 2 S at 1.82 and 1.86 Å and 2 Sn at 2.22 and 2.29 Å. From it, that site's other neighbours are 1 Sn at 3.47 Å. Those two sites are 3.66 Å apart. Of the host's atoms, these have drawn together: S–Sn from 3.37 to 2.60 Å, S–Sn from 3.37 to 2.64 Å, S–Sn from 3.37 to 2.68 Å and S–Sn from 3.37 to 2.74 Å. Of the host's atoms, these have drawn apart: S–Sn from 2.66 to 3.25 Å, S–Sn from 2.66 to 3.39 Å, S–Sn from 2.66 to 3.42 Å, S–Sn from 2.66 to 3.49 Å and S–Sn from 2.66 to 3.59 Å. The sheet bends by 0.2 Å across the cell."}]}, {"charge": 0, "method": "HSE06", "net_spin_μB": 0, "structure": "One Sn lies 0.62 Å beyond the sheet's outer plane of atoms, with 1 C at 2.20 Å, 1 S at 2.56 Å and 1 Sn at 3.04 Å. One C lies 0.81 Å inwards and 1.18 Å sideways from a site of S, with 1 S at 1.82 Å and 3 Sn at 2.20, 2.27 and 2.30 Å. A site of Sn is empty, and around it S–S is 3.68 Å, against 3.66 Å in the perfect sheet. Those two sites are 2.66 Å apart. Of the host's atoms, these have drawn together: S–Sn from 3.37 to 2.75 Å. Of the host's atoms, these have drawn apart: S–Sn from 2.66 to 3.57 Å. The sheet bends by 0.2 Å across the cell.", "Bader_charges_e": ["Sn +0.81", "C -1.19"], "one_electron_levels_in_the_gap_eV": {"HSE06": ["0.17: filled, 43% on Sn, 39% on S, 17% on C"], "r²SCAN+rVV10 with spin–orbit coupling": ["0.15 (×2): filled"]}, "nearest_atoms": ["Sn 0.69 -0.49 1.88", "C -0.39 0.19 0.09", "S 0.55 1.25 -1.04", "Sn -2.24 1.10 1.05", "Sn -1.04 -1.01 -1.77", "S 2.99 -0.81 0.79", "Sn 0.80 -3.37 0.91", "Sn -3.09 -3.25 1.36", "S 2.78 3.66 1.23", "S -3.09 1.58 -1.34", "S -1.19 3.64 0.83", "S -3.00 -2.81 -1.13", "Sn -1.10 3.21 -1.75", "S 0.89 -2.89 -1.54", "Sn 2.68 3.11 -1.23"], "next_states_found": [{"higher_by_eV": {"HSE06": 0.03}, "net_spin_μB": 0, "structure": "One Sn lies 1.06 Å from the sheet's middle plane, bridging two atoms, with 1 C at 2.29 Å and 2 S at 2.59 and 2.65 Å. One C lies 1.13 Å inwards and 1.26 Å sideways from a site of S, with 1 S at 1.82 Å and 3 Sn at 2.25 (×2) and 2.29 Å. From it, that site's other neighbours are 1 Sn at 4.37 Å. A site of Sn is empty, and around it S–S is 3.85, 4.06 and 4.20 Å, against 3.66 and 3.96 Å in the perfect sheet. Those two sites are 3.37 Å apart. Of the host's atoms, these have drawn together: S–Sn from 3.37 to 2.66 Å, S–Sn from 3.37 to 2.71 Å, S–Sn from 3.37 to 2.72 Å and S–Sn from 3.37 to 2.80 Å. Of the host's atoms, these have drawn apart: S–Sn from 2.66 to 3.34 Å, S–Sn from 2.66 to 3.44 Å and S–Sn from 2.66 to 3.50 Å."}, {"higher_by_eV": {"HSE06": 0.85}, "net_spin_μB": 0, "structure": "One C lies 0.08 Å inwards and 0.19 Å sideways from a site of S, with 4 Sn at 2.08, 2.31 (×2) and 2.41 Å. Around a taken site of S, Sn–Sn has closed from 4.16 to 3.48 Å. Of the host's atoms, these have drawn apart: S–Sn from 2.66 to 3.63 Å. The sheet bends by 0.2 Å across the cell."}]}, {"charge": -1, "method": "HSE06", "net_spin_μB": 1, "structure": "One C lies 0.26 Å inwards and 0.20 Å sideways from a site of S, with 4 Sn at 2.18, 2.28 and 2.32 (×2) Å. Around a taken site of S, Sn–Sn has closed from 3.96 to 3.42 Å and Sn–Sn has closed from 4.16 to 3.65 Å. Of the host's atoms, these have drawn apart: S–Sn from 2.66 to 3.78 Å.", "largest_moments_μB": ["C 0.32", "Sn 0.26", "Sn 0.11", "S 0.09"], "Bader_charges_e": ["C -1.48"], "one_electron_levels_in_the_gap_eV": {"HSE06": ["0.14: up, filled, 43% on S, 42% on Sn, 16% on C", "1.23: down, empty, 47% on Sn, 27% on C, 26% on S"], "r²SCAN+rVV10 with spin–orbit coupling": ["0.13: filled", "0.79: empty"]}, "charge_correction_eV": 0.51, "nearest_atoms": ["C 0.00 0.00 0.77", "Sn -1.77 1.24 1.50", "Sn -0.21 -0.43 -1.35", "Sn 1.63 1.55 1.34", "Sn 1.23 -1.90 1.32", "Sn -2.30 -2.58 1.32", "S 1.81 -2.16 -1.16", "S -2.08 2.17 -0.93", "S 1.82 2.28 -1.14", "S -2.22 -2.13 -1.22", "S 3.79 -0.01 0.97"], "next_states_found": [{"higher_by_eV": {"HSE06": 0.14}, "net_spin_μB": 1, "structure": "One C lies 0.32 Å inwards and 0.12 Å sideways from a site of S, with 3 Sn at 2.16 and 2.22 (×2) Å. Around a taken site of S, Sn–Sn has closed from 3.96 to 3.43 Å. The sheet bends by 0.2 Å across the cell."}, {"higher_by_eV": {"HSE06": 0.63}, "net_spin_μB": 1, "structure": "One Sn lies 0.81 Å beyond the sheet's outer plane of atoms, with 1 C at 2.20 Å, 1 S at 2.60 Å and 1 Sn at 2.98 Å. One C lies 0.59 Å inwards and 0.81 Å sideways from a site of S, with 1 S at 1.82 Å and 3 Sn at 2.20 and 2.26 (×2) Å. A site of Sn is empty, and around it S–S is 3.41 Å, against 3.66 Å in the perfect sheet. Those two sites are 2.66 Å apart. Of the host's atoms, these have drawn together: S–Sn from 3.37 to 2.77 Å. Of the host's atoms, these have drawn apart: S–Sn from 2.66 to 3.35 Å and S–Sn from 2.66 to 3.45 Å. The sheet bends by 0.2 Å across the cell."}]}, {"charge": -2, "method": "HSE06", "net_spin_μB": 0, "structure": "One C lies 0.31 Å inwards and 0.29 Å sideways from a site of S, with 4 Sn at 2.18, 2.23, 2.27 and 2.31 Å. Around a taken site of S, Sn–Sn has closed from 3.96 to 3.30 Å and Sn–Sn has closed from 4.16 to 3.63 Å. Of the host's atoms, these have drawn apart: S–Sn from 2.66 to 3.89 Å.", "Bader_charges_e": ["C -1.64"], "one_electron_levels_in_the_gap_eV": {"HSE06": ["0.01: filled, 46% on Sn, 42% on S, 12% on C", "0.15: filled, 43% on S, 43% on Sn, 14% on C", "0.53: filled, 47% on Sn, 29% on S, 24% on C"], "r²SCAN+rVV10 with spin–orbit coupling": ["0.12 (×2): filled", "0.51 (×2): filled"]}, "charge_correction_eV": 2.09, "nearest_atoms": ["C 0.00 0.00 0.72", "Sn -1.70 1.22 1.50", "Sn -0.19 -0.31 -1.43", "Sn 1.57 1.60 1.27", "Sn 1.18 -1.79 1.45", "S 1.91 -2.24 -1.04", "S -2.10 2.25 -0.93", "Sn -2.33 -2.51 1.39", "S 1.81 2.39 -1.21", "S -2.29 -2.09 -1.13", "S 3.78 0.09 0.95"]}], "lowest_neutral_shapes_of_the_search": [{"method": "r²SCAN+rVV10, roughly, in the small cell", "above_the_lowest_eV": 0.0, "net_spin_μB": 0, "structure": "One Sn lies 0.63 Å beyond the sheet's outer plane of atoms, with 1 C at 2.21 Å, 1 S at 2.56 Å and 1 Sn at 3.05 Å. One C lies 0.80 Å inwards and 1.11 Å sideways from a site of S, with 1 S at 1.83 Å and 3 Sn at 2.21 and 2.29 (×2) Å. A site of Sn is empty, and around it S–S is 3.62 Å, against 3.62 Å in the perfect sheet. Those two sites are 2.67 Å apart. Of the host's atoms, these have drawn together: S–Sn from 3.31 to 2.79 Å. Of the host's atoms, these have drawn apart: S–Sn from 2.67 to 3.41 Å. The sheet bends by 0.2 Å across the cell."}, {"method": "r²SCAN+rVV10, roughly, in the small cell", "above_the_lowest_eV": 0.12, "net_spin_μB": 0, "structure": "One Sn lies 0.38 Å inwards and 1.25 Å sideways from a site of Sn, with 1 C at 2.29 Å and 2 S at 2.59 and 2.72 Å. From it, that site's other neighbours are 1 S at 3.98 Å. One C lies 1.03 Å inwards and 1.09 Å sideways from a site of S, with 1 S at 1.84 Å and 3 Sn at 2.24, 2.26 and 2.29 Å. From it, that site's other neighbours are 1 Sn at 4.16 Å. Those two sites are 3.31 Å apart. Of the host's atoms, these have drawn together: S–Sn from 3.31 to 2.72 Å."}, {"method": "r²SCAN+rVV10, roughly, in the small cell", "above_the_lowest_eV": 0.18, "net_spin_μB": 0, "structure": "One C lies 0.78 Å inwards and 0.71 Å sideways from a site of S, with 1 S at 1.87 Å and 3 Sn at 2.22 (×2) and 2.33 Å. Around a taken site of S, Sn–Sn has closed from 3.96 to 3.42 Å. Of the host's atoms, these have drawn apart: S–Sn from 2.67 to 3.49 Å. The sheet bends by 0.2 Å across the cell."}, {"method": "r²SCAN+rVV10, roughly, in the small cell", "above_the_lowest_eV": 0.27, "net_spin_μB": 0, "structure": "One C lies 0.35 Å inwards and 0.16 Å sideways from a site of S, with 4 Sn at 2.14, 2.23 and 2.33 (×2) Å. Around a taken site of S, Sn–Sn has closed from 4.17 to 3.36 Å and Sn–Sn has closed from 3.96 to 3.41 Å. Of the host's atoms, these have drawn together: S–Sn from 3.31 to 2.50 Å, S–Sn from 3.31 to 2.66 Å, S–Sn from 3.31 to 2.74 Å and S–Sn from 3.31 to 2.76 Å. Of the host's atoms, these have drawn apart: S–Sn from 2.67 to 3.17 Å, S–Sn from 2.67 to 3.38 Å, S–Sn from 2.67 to 3.85 Å and S–Sn from 2.67 to 4.00 Å. The sheet bends by 0.4 Å across the cell."}], "run_times": ["r²SCAN+rVV10 single point in our DFT code (48 atoms): 20 s on 4 vCPUs (AMD EPYC).", "r²SCAN+rVV10 rough relaxations of the search, up to eight in turn, in our DFT code, 17 runs (48 atoms): 41 to 1,943 s each on 4 vCPUs (AMD EPYC, Intel Xeon).", "relaxations with a learned potential, and not DFT (48 atoms): 8 s on one shared H100.", "relaxations with the learned potential PET-MAD, and not DFT (48 atoms): 91 s on 16 vCPUs (Intel Xeon).", "r²SCAN+rVV10 single point in our DFT code, 7 runs (100 atoms): 27 to 168 s each on 16 vCPUs (AMD EPYC, Intel Xeon).", "r²SCAN+rVV10 relaxation in our DFT code, 16 runs (100 atoms): 97 to 544 s each on 16 vCPUs (AMD EPYC, AMD EPYC 9755, Intel Xeon).", "HSE06 single point in our DFT code (100 atoms): 14 s on one H100.", "HSE06 relaxation in our DFT code, 22 runs (100 atoms): 132 to 1,786 s each on 16 vCPUs (AMD EPYC, AMD EPYC 9755, Intel Xeon).", "HSE06 search for a lower electronic state in our DFT code, 7 runs (100 atoms): 27 to 36 s each on one H100.", "r²SCAN+rVV10 search for a lower electronic state in our DFT code, 8 runs (100 atoms): 112 to 637 s each on 16 vCPUs (AMD EPYC, Intel Xeon).", "screened hybrid single point in our DFT code (100 atoms): 29 s on one H100.", "screened hybrid single point with a search for a lower electronic state in our DFT code, 5 runs (100 atoms): 41 to 87 s each on one H100.", "rev-vdW-DF2 single point in our DFT code (100 atoms): 29 s on 16 vCPUs (AMD EPYC).", "rev-vdW-DF2 relaxation with a search for a lower electronic state in our DFT code, 5 runs (100 atoms): 175 to 847 s each on 16 vCPUs (Intel Xeon).", "r²SCAN+rVV10 spin–orbit single point in our DFT code (100 atoms): 15 s on one H200.", "r²SCAN+rVV10 spin–orbit single point with a search for a lower electronic state in our DFT code, 5 runs (100 atoms): 12 to 33 s each on one H100."]}